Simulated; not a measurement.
{"material": "amorphous Hf₀.₆Y₀.₄O₁.₈ on GaN", "family": "amorphous insulators on GaN and silicon carbide", "design": {"channel": "GaN", "host": "Hf", "guest": "Y", "share": 0.4, "nitrogen": 0}, "what": "one cell of amorphous Hf₀.₆Y₀.₄O₁.₈", "formula": "Hf21Y14O63", "method": "Quenched from the melt with the learned potential PET-MAD, which also gave the vibrations, and relaxed with its cell in r²SCAN (our DFT code). The gap with vibrations is from one snapshot, so its difference from the gap at rest is noisy. A gap is at Γ. It passes over one filled level for every 20 anions, and up to as many empty ones that are spread over fewer than ten atoms. The optical permittivity is from r²SCAN in VASP.", "check_against_measurements": {"summary": "Barriers for holes were compared with 18 photoemission values from three groups, mostly of simple oxides on GaN. A change of insulator within one group's values was 0.63 eV off, against 1.03 eV for predicting no change, but among the metal oxides alone it was hardly better than predicting no change. Barriers for electrons failed the same check (1.6 eV off, no better than no change), and oxynitrides, the interface's own dipole and the other properties are unchecked.", "properties": {"barrier for holes": {"bar": "missed, with an error in a change of 0.63 eV, where 0.5 was allowed and predicting no change gives 1.03", "least_change_taken_as_resolved": "0.65 eV"}}, "failed": {"barrier for electrons": "an error in a change of 1.63 eV, against a bar of 0.50 and 1.60 for predicting no change"}}, "known_limit": "Against 12 measured cases on GaN and SiC, ten of this method's conduction edges were within about 0.8 eV, as often high as low. MgO's was about 3 eV too low, and that of an oxide of Al and Ti 1.5 eV too high. So a change in the barrier for electrons between insulators was no better than predicting none.", "caveats": ["By our own rule, a cell is partly crystallised if its cations' strongest Bragg peak is over half a perfect crystal's. Glassy ones have 0.15 to 0.4 of it, and some lie between.", "The hybrid's gaps of these glasses can miss those of real films by about 2 eV either way. Silica's is 9.9 eV against a measured 8.9 (Afanas'ev and Stesmans, 2000), and MgO's barriers on GaN are 2.3 eV for holes and 0.1 for electrons, against a measured 1.2 and 2.8 (Supardan and colleagues, 2019)."], "quench_ps": 14.1, "partly_crystallised": false, "density_g_cm3": 7.711, "optical_permittivity_zz": 4.005, "gap_ev": {"r2scan": 4.627, "hse06": 5.702, "dielectric_dependent_pbe0": 6.454, "dielectric_dependent_pbe0_with_vibrations": 6.146}, "cations": {"Hf": {"anions_around": 6.381, "median_bond_angstrom": 2.107}, "Y": {"anions_around": 6.929, "median_bond_angstrom": 2.292}}, "largest_force_left_ev_angstrom": 0.037, "structure_from_learned_potential": {"lattice_angstrom": [[10.904, 0.0, 0.0], [0.0, 10.904, 0.0], [0.0, 0.0, 10.904]], "sites_fractional": [["Hf", 0.341, 0.1903, 0.7724], ["O", 0.739, 0.4042, 0.454], ["O", 0.4467, 0.3832, 0.2777], ["O", 0.5252, 0.657, 0.223], ["Hf", 0.8111, 0.3671, 0.0861], ["Y", 0.6676, 0.0726, 0.2507], ["Y", 0.1097, 0.5916, 0.7778], ["Hf", 0.4756, 0.8347, 0.1893], ["O", 0.823, 0.8795, 0.5841], ["O", 0.2175, 0.2833, 0.4868], ["O", 0.1383, 0.9809, 0.1574], ["Hf", 0.436, 0.9642, 0.4703], ["O", 0.4164, 0.5502, 0.4192], ["O", 0.9046, 0.5059, 0.196], ["O", 0.106, 0.5535, 0.9772], ["Y", 0.1633, 0.3756, 0.0356], ["Hf", 0.6803, 0.2112, 0.8476], ["O", 0.6908, 0.8635, 0.8482], ["Hf", 0.3387, 0.5541, 0.2462], ["Y", 0.6109, 0.5208, 0.3464], ["O", 0.2975, 0.7205, 0.1574], ["O", 0.3039, 0.5334, 0.8212], ["O", 0.3887, 0.4951, 0.0719], ["O", 0.037, 0.1628, 0.3167], ["Y", 0.138, 0.0898, 0.4769], ["Hf", 0.1007, 0.3579, 0.5961], ["O", 0.989, 0.4224, 0.4431], ["O", 0.6433, 0.4567, 0.1546], ["Y", 0.9428, 0.6596, 0.0391], ["Hf", 0.8013, 0.4905, 0.8025], ["Hf", 0.7777, 0.9176, 0.0077], ["O", 0.5245, 0.1167, 0.8057], ["O", 0.6429, 0.2717, 0.0206], ["O", 0.4129, 0.3163, 0.6536], ["Hf", 0.0388, 0.551, 0.3122], ["Hf", 0.6261, 0.6184, 0.0515], ["O", 0.5668, 0.9133, 0.3362], ["Hf", 0.4648, 0.4569, 0.7722], ["O", 0.5704, 0.5825, 0.8741], ["O", 0.3248, 0.1068, 0.3795], ["Hf", 0.1679, 0.8211, 0.2787], ["O", 0.5049, 0.7601, 0.0171], ["O", 0.9869, 0.3037, 0.0939], ["O", 0.0201, 0.7254, 0.2203], ["O", 0.1789, 0.4637, 0.2237], ["Y", 0.3339, 0.6714, 0.9579], ["Y", 0.4125, 0.2764, 0.4527], ["O", 0.8033, 0.0878, 0.9348], ["O", 0.5642, 0.9034, 0.5958], ["O", 0.8061, 0.2279, 0.2201], ["O", 0.7873, 0.5281, 0.9833], ["O", 0.2927, 0.2404, 0.1072], ["Y", 0.9698, 0.1654, 0.7985], ["O", 0.4918, 0.1575, 0.1948], ["Y", 0.4904, 0.9492, 0.9155], ["Hf", 0.3195, 0.0863, 0.1948], ["O", 0.3387, 0.8959, 0.3122], ["O", 0.7414, 0.6032, 0.6647], ["O", 0.2874, 0.0275, 0.863], ["O", 0.4638, 0.593, 0.6422], ["O", 0.969, 0.6603, 0.4543], ["O", 0.4087, 0.3124, 0.9007], ["O", 0.9586, 0.8676, 0.9645], ["O", 0.776, 0.1386, 0.698], ["O", 0.1899, 0.5189, 0.6018], ["Hf", 0.4769, 0.3239, 0.0977], ["O", 0.1873, 0.7927, 0.8913], ["Hf", 0.9724, 0.124, 0.1545], ["Hf", 0.252, 0.8862, 0.7182], ["O", 0.7565, 0.7416, 0.0868], ["Hf", 0.3118, 0.6375, 0.5387], ["O", 0.0699, 0.9072, 0.4058], ["Hf", 0.1344, 0.9552, 0.9645], ["O", 0.7384, 0.6592, 0.4126], ["O", 0.7893, 0.0614, 0.4209], ["O", 0.6484, 0.3778, 0.7661], ["Y", 0.8732, 0.8276, 0.3897], ["O", 0.0572, 0.1203, 0.9794], ["O", 0.8508, 0.3226, 0.8859], ["Y", 0.5921, 0.7385, 0.7121], ["O", 0.8498, 0.9825, 0.1801], ["O", 0.5509, 0.1199, 0.4858], ["O", 0.333, 0.821, 0.5522], ["O", 0.16, 0.2746, 0.7651], ["O", 0.1226, 0.7604, 0.6666], ["O", 0.3037, 0.0495, 0.6201], ["O", 0.6117, 0.9558, 0.0921], ["Hf", 0.7019, 0.0263, 0.5762], ["O", 0.4075, 0.8113, 0.7935], ["O", 0.0705, 0.984, 0.7671], ["Hf", 0.8405, 0.5458, 0.5204], ["O", 0.2101, 0.6554, 0.3703], ["O", 0.9208, 0.6523, 0.8291], ["Y", 0.8737, 0.2517, 0.415], ["O", 0.9974, 0.1981, 0.5804], ["O", 0.368, 0.954, 0.0784], ["Y", 0.9378, 0.8325, 0.7423], ["O", 0.9467, 0.4575, 0.6836]]}, "structure_after_r2scan": {"lattice_angstrom": [[10.588, -0.116, 0.001], [-0.116, 10.955, 0.13], [0.001, 0.13, 11.145]], "sites_fractional": [["Hf", 0.3408, 0.1887, 0.7706], ["O", 0.7371, 0.4021, 0.454], ["O", 0.4467, 0.3827, 0.2815], ["O", 0.5279, 0.6559, 0.2168], ["Hf", 0.8153, 0.3647, 0.0812], ["Y", 0.6745, 0.0676, 0.2483], ["Y", 0.1052, 0.5921, 0.7748], ["Hf", 0.4743, 0.8325, 0.1843], ["O", 0.8226, 0.8808, 0.5899], ["O", 0.2207, 0.2841, 0.4894], ["O", 0.1353, 0.9821, 0.1623], ["Hf", 0.4385, 0.9613, 0.4645], ["O", 0.4229, 0.5534, 0.4177], ["O", 0.8949, 0.4987, 0.1998], ["O", 0.1091, 0.5603, 0.9789], ["Y", 0.1863, 0.3826, 0.0148], ["Hf", 0.6816, 0.2131, 0.8485], ["O", 0.7009, 0.8623, 0.8475], ["Hf", 0.3375, 0.5527, 0.2479], ["Y", 0.6178, 0.5191, 0.3373], ["O", 0.2962, 0.7207, 0.1583], ["O", 0.2945, 0.5209, 0.8349], ["O", 0.3845, 0.492, 0.0744], ["O", 0.0447, 0.1661, 0.3146], ["Y", 0.1345, 0.0901, 0.4793], ["Hf", 0.1019, 0.3577, 0.5952], ["O", 0.9921, 0.4239, 0.4461], ["O", 0.6374, 0.4515, 0.1483], ["Y", 0.9448, 0.6605, 0.0392], ["Hf", 0.7999, 0.493, 0.8052], ["Hf", 0.7817, 0.9191, 0.0097], ["O", 0.5234, 0.1174, 0.8066], ["O", 0.643, 0.2686, 0.0191], ["O", 0.4161, 0.3176, 0.6551], ["Hf", 0.0346, 0.5493, 0.3089], ["Hf", 0.6216, 0.6162, 0.047], ["O", 0.5705, 0.9076, 0.334], ["Hf", 0.4593, 0.4575, 0.7727], ["O", 0.5658, 0.5835, 0.8731], ["O", 0.325, 0.1046, 0.3818], ["Hf", 0.1629, 0.821, 0.2815], ["O", 0.5005, 0.7601, 0.0145], ["O", 0.996, 0.3067, 0.0822], ["O", 0.0171, 0.7218, 0.2191], ["O", 0.1733, 0.467, 0.2202], ["Y", 0.3242, 0.6681, 0.9602], ["Y", 0.419, 0.2745, 0.4571], ["O", 0.8039, 0.0879, 0.9323], ["O", 0.5657, 0.9052, 0.5933], ["O", 0.8107, 0.2285, 0.217], ["O", 0.786, 0.5261, 0.9833], ["O", 0.2875, 0.2414, 0.119], ["Y", 0.9729, 0.1628, 0.8001], ["O", 0.4959, 0.1559, 0.1971], ["Y", 0.4881, 0.9471, 0.9146], ["Hf", 0.3179, 0.0855, 0.2004], ["O", 0.3396, 0.8985, 0.3057], ["O", 0.7409, 0.604, 0.6662], ["O", 0.2909, 0.0246, 0.8589], ["O", 0.4568, 0.596, 0.6476], ["O", 0.9684, 0.6575, 0.4529], ["O", 0.3955, 0.3085, 0.9034], ["O", 0.9626, 0.8659, 0.9707], ["O", 0.7746, 0.1409, 0.7008], ["O", 0.1945, 0.521, 0.6064], ["Hf", 0.48, 0.3228, 0.1052], ["O", 0.1864, 0.7963, 0.8909], ["Hf", 0.9838, 0.1303, 0.1524], ["Hf", 0.2483, 0.8883, 0.7175], ["O", 0.7545, 0.7398, 0.0826], ["Hf", 0.3143, 0.6388, 0.5318], ["O", 0.0684, 0.9059, 0.4054], ["Hf", 0.1461, 0.9551, 0.9724], ["O", 0.7327, 0.6585, 0.4212], ["O", 0.7954, 0.0602, 0.4209], ["O", 0.6432, 0.38, 0.772], ["Y", 0.866, 0.8252, 0.4042], ["O", 0.0657, 0.1165, 0.9782], ["O", 0.8539, 0.3255, 0.8822], ["Y", 0.5928, 0.7419, 0.712], ["O", 0.8538, 0.9895, 0.1727], ["O", 0.5552, 0.1184, 0.4836], ["O", 0.3294, 0.8223, 0.5481], ["O", 0.1579, 0.2737, 0.7612], ["O", 0.1137, 0.7635, 0.6714], ["O", 0.3011, 0.0512, 0.6205], ["O", 0.6097, 0.9535, 0.0917], ["Hf", 0.7064, 0.0312, 0.5768], ["O", 0.4082, 0.8127, 0.79], ["O", 0.0685, 0.9855, 0.767], ["Hf", 0.8393, 0.5427, 0.5257], ["O", 0.2101, 0.6533, 0.3683], ["O", 0.9185, 0.6521, 0.8336], ["Y", 0.877, 0.2549, 0.4068], ["O", 0.9933, 0.2002, 0.5763], ["O", 0.3582, 0.9578, 0.0743], ["Y", 0.9288, 0.836, 0.7539], ["O", 0.9471, 0.462, 0.6832]]}, "run_times": ["r²SCAN and HSE06 on the channel's crystal in our DFT code (4 atoms): 11 s on 16 vCPUs (Intel Xeon).", "melt, quench and vibrations of the glass with PET-MAD, 6 runs (98 atoms): 840 to 2,574 s each on 4 vCPUs (AMD EPYC, Intel Xeon).", "r²SCAN relaxation of the glass in our DFT code, 6 runs (98 atoms): 110 to 1,325 s each on 16 vCPUs (AMD EPYC, Intel Xeon).", "levels of the glass in our DFT code, once with HSE06 and twice with dielectric-dependent PBE0, 6 runs (98 atoms): 412 to 1,794 s each on 16 vCPUs (AMD EPYC, Intel Xeon).", "melt and quench of the insulator on the channel with PET-MAD, 10 runs (275 atoms): 1,444 to 4,737 s each on 16 vCPUs (AMD EPYC).", "r²SCAN relaxation of the stack in our DFT code, 10 runs (365 atoms): 438 to 1,143 s each on 16 vCPUs (AMD EPYC, Intel Xeon)."]}